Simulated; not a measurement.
{"formula": "TbTaO4", "space_group": "C2/c", "property": "point defect", "of": {"defect": "Ti on Ta's site"}, "method": {"name": "HSE06 supercell at one k-point, with the atoms held where r²SCAN left them after a search in PBEsol, and corrected for its size", "program": "VASP 6.6.1, with our DFT code for the band gap and the permittivities, and pydefect 0.10.1 for the correction", "known_error": "Only two deep acceptors' levels were checked, which were 0.06 and 0.13 eV deeper than measured; it binds localised holes less deeply than our study in r²SCAN, by up to 2 eV in the widest gaps."}, "notes": ["Charges from +3 to −2 were calculated, in a supercell of 60 atoms whose images lie 9.9 Å apart. There, at one mean-value k-point, away from Γ, VASP relaxed 17 defect structures with PBEsol, and then, with r²SCAN, the best at each charge that the defect held. A relaxation stops, often at its first step in the second functional, once it is predicted to gain under 4 meV more in the first or 8 meV in the second, and that gain is counted. One that runs out of steps may have up to 50 meV left. The size correction (after Kumagai and Oba) uses a static permittivity of 13 to 30 by axis.", "This Ti has no valence electron left to give once the defect's charge is −1, so at +1 the further holes are on the host's atoms. Only the nearest neighbours are listed, so longer bonds may be left out.", "The remaining notes are on the crystal's structure and ground state.", "Tb is calculated as trivalent, with its 4f electrons held in the core, so their moment and levels are left out. Its PAW file is pslibrary's, regenerated with an added f projector that was set by agreement with VASP.", "Tb's filled 4f level can really lie above the anions' bands, and narrow the gap greatly.", "The gap in r²SCAN is usually too narrow, unless a real 4f level lies inside it.", "The ground state's values with spin–orbit coupling are our DFT code's without it, plus the changes that VASP finds in r²SCAN, since our DFT code can't add it with our PAW files that hold 4f electrons in the core."], "caution": "Some of these results are doubtful; see the notes after them.", "values": {"host_band_gap_eV": 5.71, "stable_charges": [2, 1, -1, -2], "further_charges_may_be_stable": true, "transition_levels": [{"charges": "+2/+1", "above_valence_band_eV": 0.6, "below_conduction_band_eV": 5.11}, {"charges": "+1/-1", "above_valence_band_eV": 1.01, "below_conduction_band_eV": 4.7}, {"charges": "-1/-2", "above_valence_band_eV": 4.92, "below_conduction_band_eV": 0.78}]}, "structure": {"cell": {"a": 7.01, "b": 10.995, "c": 5.07, "beta": 130.61}, "sites": [["Tb", "4e", 0, 0.1313, 0.25], ["Ta", "4e", 0, 0.6017, 0.25], ["O", "8f", 0.1564, 0.2905, 0.6602], ["O", "8f", 0.2421, 0.4686, 0.21]], "relaxed_in": "r²SCAN", "starting_structure": "a calculated one from the Materials Project"}, "ground_state": {"method": "r²SCAN", "program": "our DFT code", "energy_above_hull_meV_per_atom": 0, "magnetic_order_without_4f_moments": "none"}, "notes_on_the_results": {"notes": ["VASP then ran HSE06 on five of the defect's structures and on the perfect cell, with the atoms held. Those are the states that were stable in r²SCAN or might become so, with any other spin that lay lowest in PBEsol but that neither of the two could hold, and the hybrid hasn't tested any other charge. The valence-band top is the perfect cell's highest level, moved by r²SCAN's step from its k-point to the true top, and the gap of 5.7 eV is HSE06's by our DFT code. These values leave out spin–orbit coupling, which narrows the ground state's gap by 0.04 eV. The 4f electrons of Tb are held in the core, so any band edge, level or trapping that they would bring is left out.", "As the Fermi level rises through the gap, the defect's charge goes from +2 to +1, then −1, then −2. (+2/+1) lies 0.60 eV above the valence-band top and 5.11 eV below the conduction-band bottom. (+1/−1) lies 1.01 eV above the valence-band top and 4.70 eV below the conduction-band bottom. It takes more than one electron at once, but there the charge 0 lies 0.08 eV higher, so near that a negative U isn't shown. (−1/−2) lies 4.92 eV above the valence-band top and 0.78 eV below the conduction-band bottom.", "Counting from the valence-band top, the study from r²SCAN's energies, in the same gap, has (+2/0) unsettled at 0.67 eV; (0/−1) at 1.12 eV; (−1/−2) at 5.20 eV. That study's energy at a charge of 0 isn't plain r²SCAN's, whose self-interaction tends to spread a carrier. The trapped hole's energy is taken from its orbital, as calculated in the same structure without that carrier.", "At a charge of −1, it has 4 O at 1.81 to 1.94 Å, where Ta had 4 O at 1.86 to 1.94 Å. At a charge of −2, with one unpaired electron and 95% of the atoms' spin on one Ti, it has 4 O at 1.90 to 2.03 Å, where Ta had 4 O at 1.86 to 1.94 Å. At a charge of +1, it has 6 O at 1.89 to 2.04 Å, where Ta had 4 O at 1.86 to 1.94 Å, and lies 0.4 Å off the site, and 2 O atoms have moved 0.7 Å off their sites, and two O have formed a bond of 1.50 Å. At a charge of +2, with one unpaired electron and 79% of the atoms' spin on two O, it has 6 O at 1.86 to 2.03 Å, where Ta had 4 O at 1.86 to 1.94 Å, and lies 0.5 Å off the site, and one O atom has moved 1.2 Å off its site, and two O have formed a bond of 1.38 Å.", "At a charge of +2, HSE06 leaves a force of 1.8 eV/Å, net of any in the perfect cell, on an atom, so that state might gain up to some tenths of an eV by relaxing. With self-interaction taken out, the study in r²SCAN traps a hole 1.12 eV from the valence-band top, at a charge of 0. Methods can differ by half an eV or more on such a carrier, even on one structure.", "Where Ti has a partly filled d or f shell, its levels are less sure, since its structures and spins come from semilocal functionals, and a hybrid too can misplace such a shell. A real Tb ion may take a hole itself, and turn tetravalent, so a state or level that has holes on other atoms may not be real.", "In the study in r²SCAN, the last electron at a charge of −2 is bound hardly more deeply, if at all, than one that traps itself in the perfect crystal, which gains 0.62 eV with its self-interaction avoided. So it may belong or pass to the host, and that charge may not be stable. In such a compound of Ta, HSE06's gap may be too wide as well as too narrow, and the levels' depths err with it.", "Another form of this crystal is 4 meV per atom lower, so this one may be unstable to a distortion that this supercell can't hold."]}, "run_times": {"this_property": ["Our DFT code, r²SCAN single point (12 atoms, 75 k-points): 6 s on 4 vCPUs (AMD EPYC).", "Our DFT code, HSE06 single point with band energies (12 atoms, 45 k-points, bands at 5 k-points): 50 s on 16 vCPUs (AMD EPYC).", "Our DFT code, r²SCAN single point with band energies (12 atoms, 128 k-points, bands at 4 k-points): 6 s on 4 vCPUs (AMD EPYC).", "Our DFT code, r²SCAN DFPT Γ-point phonons, permittivity and Born charges with their ground state (12 atoms, 75 k-points, 144-point k-mesh for the field's response in a reduced basis, 672-point k-mesh for the sum of the electric susceptibility): 3.7 min on 16 vCPUs (AMD EPYC).", "pydefect, finite-size charge corrections, 30 runs: 2 to 3 s each on 4 vCPUs, summing to 61 s.", "Its runs, timed or not, include those on the perfect crystal, and the semilocal search for the defect's structures."]}}